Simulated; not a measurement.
{"formula": "Ba3Nb4O12", "space_group": "Im-3m", "property": "orbital make-up of the electronic states", "method": {"name": "r²SCAN, with Löwdin's projections of the states", "program": "our DFT code", "known_error": "In our tests on 61 crystals, our DFT code and VASP agreed within 0.05 eV on a centre and 1 point on a share nine times in ten, but another choice of orbitals often changes a share by 10 to 60% of itself, and typically moves a centre by 0.1 eV, or by 0.3 for an early metal's d and 0.7 for a metal's p."}, "notes": ["Our DFT code projects the states on free atoms' orbitals, made orthogonal by Löwdin's method, and our own script averages over energy, so counts and shares are approximate.", "A shell's centre is the mean energy of the middle 80% of its filled states, over all its element's atoms, and its marks are the means around their 10% and 90% points. Its count includes its share of the bonds, so a formally empty shell has one too.", "What a shell has below the lowest energy that is counted, as in the 2s bands of N, O and F, is left out, so its count can be short.", "Energies are from the Fermi level, and states are counted down to −12 eV, or −17 for Ba 5p. A shell may have gaps between its marks, so its centre is a mean and needn't be a level. Weight in a distant band can pull a mark far out, and the centre too.", "Densities of states are of both spins, and are converged to about 5%, except beside narrow peaks and in dips. Those at the Fermi level are averaged over about 0.1 eV, so beside a steep edge they take in its tail.", "The rest of the states lies in shells that aren't named, such as most elements' outer s, or in no orbital, as between the atoms. Most metals' empty p shells aren't projected on, so their neighbours' counts and shares take in part of that weight.", "The empty d shell of Ba is projected on for the shares, and not for the counts.", "The d shell of Ba is wide enough to take in part of the neighbours' states, so its weight at the Fermi level can be too high.", "These states are calculated without spin–orbit coupling, which would split Ba 5p."], "values": {"filled_shells": {"Ba 5p": {"electrons_per_atom": 5.9, "centre_eV": -13.15, "lower_mark_eV": -13.4, "upper_mark_eV": -11.1}, "Nb 4d": {"electrons_per_atom": 2.7, "centre_eV": -5.6, "lower_mark_eV": -7.7, "upper_mark_eV": -0.5}, "O 2p": {"electrons_per_atom": 4.9, "centre_eV": -5.07, "lower_mark_eV": -7.1, "upper_mark_eV": -3.6}}, "states_at_the_fermi_level_per_eV_per_atom": 0.2, "mean_states_per_eV_per_atom_in_ranges_from_the_fermi_level": {"−1.5 to 0 eV": 0.07, "−0.3 to 0 eV": 0.18, "0 to 0.3 eV": 0.22, "0 to 1.5 eV": 0.32}, "shares_at_the_fermi_level_percent": {"Nb 4d": 85, "O 2p": 11, "Ba 5d": 2, "the rest": 1}, "states_at_the_fermi_level_per_eV_per_atom_of_its_element": {"Ba 5d": 0.025, "Nb 4d": 0.79, "O 2p": 0.034}}, "structure": {"cell": {"a": 8.104}, "sites": [["Ba", "6b", 0, 0.5, 0.5], ["Nb", "8c", 0.25, 0.25, 0.25], ["O", "24h", 0, 0.2541, 0.2541]], "relaxed_in": "r²SCAN", "starting_structure": "a calculated one from the Alexandria database"}, "ground_state": {"method": "r²SCAN", "program": "our DFT code", "energy_above_hull_meV_per_atom": 11, "magnetic_order": "none"}, "notes_on_the_results": {"notes": ["Within 1.5 eV of the Fermi level the density of states, per eV and atom and averaged over about 0.1 eV, is highest (0.54) at the upper end of that range. Unaveraged, it is under 0.002, as in a gap or a very light band, from about −3.12 to −0.72 eV."]}, "run_times": {"this_property": ["Our DFT code, r²SCAN single point with density of states, 2 runs (19 atoms, 6×6×6 k-mesh, 12×12×12 k-mesh for the density of states): 16 to 17 s each on 16 vCPUs (AMD EPYC).", "Of these, the runs added for the analysis of the shells (methods run: r²SCAN) used 4.3 vCPU-minutes.", "Of these, the runs added for the analysis of the Fermi level (methods run: r²SCAN) used 4.5 vCPU-minutes.", "A calculation may also rest on runs that weren't added for it."]}}